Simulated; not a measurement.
{"material": "amorphous SiO₂/largely crystalline HfO₂ with an oxide layer of 75% Y and 25% Nb", "family": "dipole layers between amorphous silica and largely crystalline hafnia", "design": {"dopant": "Nb", "codopant": "Y", "share": 75}, "added_cations_1e14_per_cm2": {"Nb": 1.81, "Y": 5.44}, "method": "Learned potentials made this structure. NEP89 quenched the two films, and PET-MAD relaxed them, and then, with every mass set to 25 u, melted the middle of the stack at 5000 K, held it at 3200 K for 4.5 ps, cooled it to 1400 K in 9 ps and then to 100 K, and relaxed it. r²SCAN at 500 eV (PAW, Γ point, dipole correction) then relaxed it for up to 12 steps, towards 0.12 eV/Å. Atoms tagged 0 stayed where the potentials put them, and those tagged 2 moved as one body. The undoped stacks' and crystalline oxides' values were calculated beforehand in the DFT code, with the same PAW files. A threshold shift is the vacuum step of a blank, which is the same stack with a layer of HfO₂, less this stack's.", "check_against_measurements": "This method missed its check: for six elements, differences between mean shifts were 0.32 V off, where 0.25 was allowed and predicting no change gives 0.44. That supports a large change's direction, and not its size. The other quantities are unchecked. No measured shift was compared for Nb. Measured with Y alone, in other stacks: −0.14 V for 0.1 nm of its oxide, and −0.22 V for 0.7 nm (Zheng et al., IEEE Transactions on Electron Devices, 2022).", "limits": "There is no silicon channel, gate metal or fixed charge, and the layer was put at the interface by hand. The potentials have no explicit long-range electrostatics. PET-MAD's energies favour large dipoles more than r²SCAN's do, so it probably exaggerates differences between layers. The slab's free faces can set its gap. The melt's height is fixed by an assumed volume for each oxide, which the added thickness mostly repeats.", "note": "This is one small glass. Its step scatters from glass to glass by 0.6 to 1.2 V, depending on the layer, so only the mean of many is a prediction. A state's shares are as the DFT code divides it among the atoms, and another division would give other shares.", "zero_of_the_shifts": "The blank only adds HfO₂ to HfO₂, which should shift nothing, yet its vacuum step lies 0.26 ± 0.05 V from that of the stack with no layer, for an unknown cause. So the zero of these shifts is unsure by about that much, and those from the blank were mostly more negative than the measured ones.", "threshold_shift_of_all_cells_V": {"mean": -0.374, "standard_error": 0.071, "cells": 128, "mean_from_the_stack_with_no_layer": -0.109}, "r2SCAN": {"vacuum_step_hafnia_less_silica_eV": -1.459, "slab_gap_eV": 3.67, "highest_filled_state_shares": {"O": 0.95, "Si": 0.01, "Hf": 0.02, "Y": 0.01, "Nb": 0.01}, "lowest_empty_state_shares": {"O": 0.33, "Si": 0.01, "Hf": 0.04, "Y": 0.03, "Nb": 0.59}, "threshold_shift_V": 0.452, "largest_force_left_eV_per_angstrom": 0.283, "dopants": {"Nb": {"effective_coordination_number": 4.73, "oxygen_bond_angstrom": 1.921, "share_of_its_oxygens_on_Si": 0.2, "share_of_its_oxygens_on_Hf": 0.5}, "Y": {"effective_coordination_number": 5.65, "oxygen_bond_angstrom": 2.271, "share_of_its_oxygens_on_Si": 0.14, "share_of_its_oxygens_on_Hf": 0.75}}, "Si_O_Si_bridges": 45, "oxygens_on_one_Si": 6, "O_O_bonds": 0}, "structure_from_the_learned_potentials": {"cell_angstrom": [10.5, 10.5, 29.0], "elements": "O Si O Si O O O O O O Si O Si O O O O Si O Si O O O Si O O Si O O O O Si Si Si O O Si O Si O O O O O O O Si Si Si O Si O Si Si O Si O O O O Si O Si Si O O O O O O Si O O Hf O O Hf Hf Hf Hf O Hf O O Hf O Hf Hf Hf Hf O Hf O O O Hf O O Hf Hf O O O O O O O O O O O Hf Hf O O O O O Hf O Hf Hf O Hf Hf O O O Hf O O O O O O O Hf O O O O O O O O O Y Y Nb O O O O O Y O Y Y Nb Y O O O O O O", "tags": "0111001110100100101001000110011000001110001100011101000001111011111110112112122221121222211112211221122221221212112122212112111222211211111212111111111111111111111111", "positions_angstrom": [[3.092, 1.121, 7.56], [0.318, 9.19, 10.018], [5.4, 5.832, 9.774], [5.719, 9.027, 10.822], [2.183, 6.984, 5.768], [3.866, 6.94, 7.809], [1.997, 2.056, 9.717], [9.727, 8.713, 8.849], [2.992, 1.13, 12.165], [9.058, 6.115, 8.478], [3.522, 10.051, 12.498], [5.565, 9.463, 7.401], [1.804, 0.98, 8.525], [9.883, 4.879, 12.989], [3.583, 2.873, 5.746], [0.832, 9.074, 6.407], [9.411, 1.536, 10.112], [8.568, 6.41, 6.967], [1.568, 10.046, 9.401], [7.041, 9.083, 7.963], [3.903, 4.361, 8.042], [0.276, 8.718, 16.483], [1.005, 6.893, 8.08], [4.42, 4.039, 6.528], [9.868, 6.897, 6.078], [6.054, 7.682, 11.656], [5.959, 1.556, 11.129], [9.535, 0.22, 5.399], [8.294, 2.97, 8.028], [0.305, 1.682, 12.473], [4.072, 9.282, 11.142], [8.001, 0.454, 5.932], [0.483, 0.132, 6.134], [3.167, 1.306, 5.954], [6.786, 10.088, 5.194], [8.024, 4.979, 6.344], [3.024, 5.263, 11.642], [7.212, 5.383, 11.922], [7.461, 1.761, 13.506], [7.524, 7.674, 7.209], [7.779, 2.079, 5.753], [0.487, 0.898, 7.58], [6.605, 8.723, 9.472], [8.068, 3.255, 13.28], [7.997, 10.326, 7.461], [5.934, 3.531, 6.735], [3.774, 6.914, 6.164], [8.426, 2.763, 9.668], [3.079, 2.209, 10.917], [0.459, 7.559, 10.472], [7.532, 3.424, 6.677], [4.524, 5.612, 12.195], [3.947, 5.738, 8.916], [5.308, 9.598, 5.804], [4.627, 8.132, 5.453], [0.841, 7.464, 6.556], [4.285, 0.281, 5.387], [6.954, 2.391, 10.193], [6.3, 10.489, 11.117], [10.193, 9.902, 11.306], [9.695, 0.916, 11.61], [4.343, 5.45, 5.7], [10.227, 7.129, 9.05], [5.851, 6.09, 11.356], [8.919, 3.97, 10.668], [1.874, 5.802, 12.635], [2.915, 3.652, 11.555], [2.849, 5.801, 10.103], [8.389, 0.792, 12.556], [1.712, 0.873, 5.322], [8.514, 4.399, 12.216], [6.014, 1.937, 12.71], [3.665, 3.205, 21.8], [6.28, 8.512, 18.251], [0.323, 0.941, 15.457], [8.865, 8.451, 23.754], [1.223, 8.437, 18.246], [10.162, 3.2, 23.382], [2.251, 8.453, 22.282], [4.914, 3.201, 23.384], [6.386, 10.201, 21.992], [6.413, 1.481, 18.593], [7.998, 1.425, 20.126], [8.914, 6.7, 21.796], [8.973, 10.063, 19.683], [8.865, 1.453, 23.754], [10.162, 6.7, 23.382], [10.163, 10.2, 23.383], [7.499, 1.45, 22.279], [1.082, 4.796, 18.351], [2.472, 8.408, 20.128], [3.866, 3.171, 19.629], [3.048, 8.699, 15.889], [8.914, 10.199, 21.797], [3.616, 8.453, 23.758], [4.029, 6.958, 16.367], [10.26, 8.418, 19.663], [3.616, 4.957, 23.758], [2.25, 4.954, 22.283], [3.856, 6.633, 19.712], [2.602, 3.375, 17.983], [0.806, 4.951, 23.804], [3.616, 1.454, 23.757], [8.866, 4.952, 23.755], [1.137, 6.702, 21.993], [2.562, 6.757, 17.982], [8.916, 3.201, 21.796], [6.059, 8.45, 23.802], [0.05, 3.024, 18.476], [6.387, 3.2, 21.994], [7.976, 5.418, 16.11], [4.913, 10.2, 23.383], [1.558, 1.35, 13.977], [5.118, 1.475, 20.083], [6.058, 1.45, 23.805], [7.822, 7.072, 18.068], [1.137, 3.201, 21.995], [1.137, 10.203, 21.994], [7.5, 4.95, 22.279], [10.186, 0.195, 18.247], [2.249, 1.452, 22.283], [9.044, 6.693, 19.668], [10.341, 6.492, 17.882], [7.499, 8.451, 22.279], [3.749, 10.239, 19.68], [2.418, 4.98, 20.055], [5.121, 2.859, 17.867], [3.665, 10.202, 21.799], [4.913, 6.7, 23.382], [6.386, 6.7, 21.992], [3.666, 6.704, 21.798], [7.743, 5.016, 20.055], [7.632, 10.216, 18.074], [0.808, 8.451, 23.806], [7.702, 3.049, 18.16], [2.532, 1.465, 20.082], [8.97, 3.372, 19.676], [5.152, 6.735, 18.125], [10.239, 5.037, 19.902], [0.808, 1.45, 23.806], [2.405, 10.074, 18.144], [6.058, 4.95, 23.804], [4.945, 4.859, 19.727], [2.074, 9.737, 13.267], [1.05, 4.478, 16.173], [5.121, 10.431, 17.997], [1.353, 1.428, 17.555], [9.006, 10.38, 16.176], [9.026, 6.854, 16.309], [4.848, 5.118, 16.104], [1.863, 3.368, 14.051], [3.01, 1.472, 15.61], [4.643, 10.032, 13.612], [10.344, 6.576, 14.866], [3.254, 3.695, 15.893], [8.251, 8.394, 15.683], [1.43, 8.157, 14.683], [4.55, 10.255, 15.721], [0.914, 5.059, 14.198], [6.371, 4.838, 17.762], [7.431, 1.134, 14.995], [4.56, 1.899, 10.387], [7.711, 8.476, 20.141], [5.558, 8.361, 16.341], [2.534, 6.21, 15.028], [4.974, 8.526, 19.796]]}, "structure_after_r2SCAN": {"cell_angstrom": [10.5, 10.5, 29.0], "elements": "O Si O Si O O O O O O Si O Si O O O O Si O Si O O O Si O O Si O O O O Si Si Si O O Si O Si O O O O O O O Si Si Si O Si O Si Si O Si O O O O Si O Si Si O O O O O O Si O O Hf O O Hf Hf Hf Hf O Hf O O Hf O Hf Hf Hf Hf O Hf O O O Hf O O Hf Hf O O O O O O O O O O O Hf Hf O O O O O Hf O Hf Hf O Hf Hf O O O Hf O O O O O O O Hf O O O O O O O O O Y Y Nb O O O O O Y O Y Y Nb Y O O O O O O", "tags": "0111001110100100101001000110011000001110001100011101000001111011111110112112122221121222211112211221122221221212112122212112111222211211111212111111111111111111111111", "positions_angstrom": [[3.092, 1.121, 7.56], [0.216, 9.234, 10.042], [5.356, 5.868, 9.787], [5.674, 9.128, 10.657], [2.183, 6.984, 5.768], [3.866, 6.94, 7.809], [1.834, 2.227, 9.555], [9.738, 8.739, 8.787], [2.837, 1.191, 11.853], [9.058, 6.115, 8.478], [3.364, 10.064, 11.946], [5.565, 9.463, 7.401], [1.804, 0.98, 8.525], [9.717, 4.748, 12.822], [3.583, 2.873, 5.746], [0.832, 9.074, 6.407], [9.035, 1.506, 10.139], [8.568, 6.41, 6.967], [1.492, 10.138, 9.512], [7.041, 9.083, 7.963], [3.903, 4.361, 8.042], [0.24, 8.85, 15.735], [1.005, 6.893, 8.08], [4.42, 4.039, 6.528], [9.868, 6.897, 6.078], [5.879, 7.83, 11.613], [5.756, 1.664, 10.861], [9.535, 0.22, 5.399], [8.294, 2.97, 8.028], [0.133, 1.704, 12.258], [4.024, 9.381, 10.594], [8.001, 0.454, 5.932], [0.483, 0.132, 6.134], [3.167, 1.306, 5.954], [6.786, 10.088, 5.194], [8.024, 4.979, 6.344], [2.897, 5.388, 11.578], [7.084, 5.524, 11.917], [7.109, 1.829, 13.36], [7.524, 7.674, 7.209], [7.779, 2.079, 5.753], [0.487, 0.898, 7.58], [6.699, 8.683, 9.468], [7.753, 3.301, 13.165], [7.997, 10.326, 7.461], [5.934, 3.531, 6.735], [3.774, 6.914, 6.164], [8.244, 2.822, 9.637], [2.945, 2.367, 10.713], [0.391, 7.606, 10.479], [7.532, 3.424, 6.677], [4.384, 5.754, 12.177], [3.947, 5.738, 8.916], [5.308, 9.598, 5.804], [4.627, 8.132, 5.453], [0.841, 7.464, 6.556], [4.285, 0.281, 5.387], [6.704, 2.624, 10.022], [6.241, 10.638, 10.821], [9.889, 9.883, 11.258], [9.438, 0.903, 11.59], [4.343, 5.45, 5.7], [10.219, 7.158, 9.031], [5.73, 6.227, 11.357], [8.725, 4.029, 10.602], [1.744, 5.985, 12.514], [2.858, 3.76, 11.464], [2.784, 5.868, 10.026], [8.227, 0.808, 12.701], [1.712, 0.873, 5.322], [8.29, 4.436, 12.132], [5.748, 2.017, 12.45], [3.442, 3.4, 21.124], [6.145, 8.664, 17.66], [0.238, 1.175, 15.092], [8.643, 8.646, 23.078], [0.996, 8.686, 17.619], [9.94, 3.395, 22.707], [2.028, 8.648, 21.606], [4.692, 3.396, 22.708], [6.163, 10.396, 21.316], [6.287, 1.664, 17.824], [7.805, 1.602, 19.434], [8.692, 6.895, 21.121], [8.815, 10.227, 19.043], [8.642, 1.648, 23.078], [9.939, 6.895, 22.706], [9.941, 10.395, 22.707], [7.276, 1.646, 21.603], [0.88, 4.979, 17.755], [2.259, 8.655, 19.482], [3.708, 3.376, 18.94], [3.072, 8.616, 14.98], [8.692, 10.394, 21.121], [3.394, 8.648, 23.082], [3.912, 7.008, 15.822], [10.059, 8.572, 19.105], [3.393, 5.152, 23.082], [2.027, 5.149, 21.607], [3.668, 6.82, 19.072], [2.457, 3.656, 17.217], [0.584, 5.146, 23.129], [3.393, 1.649, 23.081], [8.643, 5.147, 23.079], [0.914, 6.898, 21.318], [2.417, 7.008, 17.413], [8.693, 3.396, 21.12], [5.836, 8.645, 23.126], [-0.018, 3.109, 18.07], [6.165, 3.395, 21.318], [7.843, 5.598, 15.436], [4.691, 10.395, 22.708], [1.531, 1.442, 13.656], [4.97, 1.706, 19.328], [5.835, 1.645, 23.129], [7.687, 7.223, 17.42], [0.914, 3.396, 21.319], [0.914, 10.398, 21.318], [7.278, 5.146, 21.603], [10.213, 0.144, 17.666], [2.026, 1.647, 21.607], [8.882, 6.88, 19.021], [10.225, 6.742, 17.285], [7.276, 8.646, 21.603], [3.618, 10.397, 19.0], [2.227, 5.141, 19.41], [4.984, 3.065, 17.109], [3.442, 10.397, 21.123], [4.69, 6.895, 22.707], [6.163, 6.895, 21.316], [3.443, 6.899, 21.122], [7.554, 5.195, 19.376], [7.575, 10.37, 17.404], [0.585, 8.646, 23.13], [7.607, 3.226, 17.459], [2.352, 1.639, 19.325], [8.793, 3.533, 19.033], [5.038, 6.872, 17.57], [10.042, 5.22, 19.26], [0.585, 1.645, 23.131], [2.391, 10.17, 17.396], [5.835, 5.145, 23.129], [4.754, 5.019, 19.114], [1.934, 9.573, 12.523], [0.171, 4.519, 15.77], [5.054, 10.544, 17.384], [1.299, 1.594, 17.082], [8.993, 10.446, 15.578], [8.918, 7.012, 15.651], [4.942, 5.326, 15.438], [1.804, 3.39, 13.841], [3.036, 1.458, 15.102], [4.549, 10.07, 12.99], [10.201, 6.715, 14.247], [3.592, 3.685, 15.313], [8.149, 8.549, 15.032], [1.417, 7.983, 13.885], [4.573, 10.282, 15.088], [0.66, 4.96, 14.061], [6.366, 5.077, 17.114], [6.815, 1.231, 14.827], [4.37, 1.976, 10.1], [7.512, 8.674, 19.477], [5.493, 8.435, 15.78], [2.325, 5.875, 14.956], [4.782, 8.686, 19.183]]}, "run_times": ["melt and quench of 2 cells with the learned potential PET-MAD, 64 runs (166 atoms): 2,129 to 5,341 s each on 4 vCPUs (AMD EPYC, Intel Xeon).", "r²SCAN relaxation, 128 runs (166 atoms): 112 to 781 s each on 16 vCPUs (AMD EPYC, Intel Xeon).", "HSE06 single point, 4 runs (166 atoms): 390 to 720 s each on 16 vCPUs (AMD EPYC, Intel Xeon)."]}